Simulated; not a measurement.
{"formula": "Sb2S1.125Se1.875", "space_group": "Pnma", "property": "random alloy", "of": {"alloy": "Sb2(S1-xSex)3", "x": 0.625}, "method": {"name": "r²SCAN+rVV10 on a special quasirandom cell of 80 atoms, at 0 K and without the entropy of mixing; the gap is HSE06's without spin–orbit coupling, self-consistent on one k-point, plus what a dense mesh adds in the end members, and with degenerate band edges averaged", "program": "The DFT code, and icet 4.0 for the arrangement", "known_error": "In our tests on 150 semiconductors to which it gave 1 to 4 eV, HSE06 missed the measured gap by 0.3 eV on average, and was up to about 1 eV too narrow in ionic ones; in 15 alloys, mostly of tetrahedral semiconductors, its bowing was 0.2 eV off on average."}, "notes": ["A point with no name holds a band edge of an end member, and in the alloy may lie on a valley's slope.", "The gap with spin–orbit coupling is HSE06's, less the 0.05 eV that the coupling takes from the end members' gaps in r²SCAN+rVV10, in proportion.", "S is spread evenly over 3 kinds of site, though real atoms may prefer one.", "The formation energy is relative to rhombohedral Sb, trigonal Se and orthorhombic S₈.", "Coordinates of k are in the reciprocal axes of the conventional cell."], "structure": {"cell": {"a": 11.834, "b": 3.929, "c": 11.517}, "sites": [["Sb", "4c", 0.0308, 0.25, 0.1716], ["Sb", "4c", 0.3551, 0.25, 0.9627], [{"S": 0.375, "Se": 0.625}, "4c", 0.0524, 0.25, 0.6255], [{"S": 0.375, "Se": 0.625}, "4c", 0.2078, 0.25, 0.3074], [{"S": 0.375, "Se": 0.625}, "4c", 0.3733, 0.25, 0.5566]], "relaxed_in": "r²SCAN+rVV10", "starting_structure": "one between the relaxed Sb2S3 and Sb2Se3, both begun in the structure of Sb2S3, which is a measured one from the Crystallography Open Database"}, "values": {"band_gap_eV": 1.59, "band_gap_with_spin_orbit_eV": 1.54, "gap_type": "indirect", "valence_top_at": "Γ", "conduction_bottom_at": "zone-boundary point k = (0, 0, 0.5)", "least_direct_gap_eV": 1.74, "gaps_to_the_conduction_edge_at_other_points_eV": {"zone-boundary point k = (0.5, 0, 0)": 1.79, "near k = (0.04, 0.28, 0.01)": 1.88}, "bowing_at_this_x_eV": 0.14, "end_members_gaps_in_this_structure_eV": {"Sb2S3": 1.82, "Sb2Se3": 1.47}, "mixing_energy_meV_per_atom": 5.5, "interaction_parameter_eV_per_shared_site": 0.039, "formation_energy_eV_per_atom": -0.295, "density_g_per_cm3": 5.3, "volume_Å3_per_atom": 26.78, "volume_above_vegards_law_percent": 0.6, "mean_nearest_neighbour_distances_Å": {"Sb–S": 2.58, "Sb–Se": 2.7}}, "ground_state": {"method": "r²SCAN+rVV10", "program": "dft", "energy_above_hull_meV_per_atom": 5}, "notes_on_the_results": {"notes": ["The distances are means over each shared site's 1 or 2 or 3 nearest atoms.", "The structure is the supercell's average, in Sb2S3's symmetry, and the atoms lie up to 0.18 Å from its sites. A learned potential took the relaxation's first steps, and DFT finished it."]}, "run_times": {"this_property": ["r²SCAN+rVV10 single point, 2 runs (20 atoms): 5 s (12 k-points) and 15 s (20 k-points, spin-polarised) on 4 vCPUs (AMD EPYC).", "r²SCAN+rVV10 relaxation, 2 runs (20 atoms): 28 s (90 k-points, 5 steps) and 39 s (20 k-points, 8 steps) on 4 vCPUs.", "r²SCAN+rVV10 single point with band energies, 2 runs (20 atoms, 20 k-points): 4 s (bands at 17 k-points) and 9 s (bands at 59 k-points) on 16 vCPUs (AMD EPYC).", "r²SCAN+rVV10 single point with band energies, 2 runs (20 atoms, 20 k-points, bands at 8 k-points): 7 to 8 s each on 4 vCPUs (AMD EPYC).", "r²SCAN+rVV10+SOC single point with band energies (20 atoms, 12 k-points, bands at 13 k-points): 11 s on 16 vCPUs (AMD EPYC).", "The learned potential PET-MAD, first guess at the structure, which DFT may not use (20 atoms): 13 s on 4 vCPUs (Intel Xeon).", "r²SCAN+rVV10 single point, 3 runs (20 atoms): from 22 s (32 k-points) to 55 s (20 k-points, spin-polarised) on 4 vCPUs (Intel Xeon), summing to 1.8 min.", "r²SCAN+rVV10 relaxation, 3 runs: from 27 s (20 atoms, 20 k-points, 11 steps) to 2.8 min (80 atoms, 2×2×2 k-mesh, 8 steps) on 16 vCPUs (Intel Xeon), summing to 3.8 min.", "r²SCAN+rVV10 single point with band energies, 4 runs: from 16 s (20 atoms, 20 k-points, bands at 41 k-points) to 85 s (80 atoms, 1 k-point, bands at 7 k-points) on 16 vCPUs (Intel Xeon), summing to 2.5 min.", "r²SCAN+rVV10 single point with band energies, 2 runs (20 atoms, 4 k-points, bands at 5 k-points): 18 to 25 s each on 4 vCPUs (Intel Xeon).", "The learned potential PET-MAD, relaxations of the shaken end members, with the choice of their supercell (80 atoms): 40 s on 4 vCPUs (Intel Xeon).", "HSE06 single point with band energies, 2 runs (20 atoms, 32 k-points, bands at 5 k-points): 37 to 44 s each on 32 vCPUs (Intel Xeon).", "HSE06 single point with band energies, 2 runs (20 atoms, 4 k-points, bands at 5 k-points): 66 to 75 s each on 16 vCPUs (Intel Xeon).", "icet and the learned potential PET-MAD, search for a special quasirandom structure, and its relaxation to start DFT from (80 atoms): 62 s on 4 vCPUs (Intel Xeon).", "r²SCAN+rVV10+SOC single point with band energies, 2 runs (20 atoms, 4 k-points, bands at 5 k-points): 9 s each on 16 vCPUs.", "HSE06 single point with unfolded bands (80 atoms, 1 k-point, bands at 4 k-points): 54 min on 32 vCPUs (Intel Xeon).", "Together these used 33 vCPU-hours.", "Of these, the runs added for a random alloy's supercell (methods run: r²SCAN+rVV10, a learned potential, HSE06, r²SCAN+rVV10+SOC) used 32 vCPU-hours.", "A calculation may also rest on runs that weren't added for it.", "Its runs, timed or not, include those on its pure end members."]}}